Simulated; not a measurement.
{"formula": "La8CoCu2", "space_group": "C2/m", "property": "orbital make-up of the electronic states", "method": {"name": "r²SCAN, with Löwdin's projections of the states", "program": "our DFT code", "known_error": "In our tests on 61 crystals, our DFT code and VASP agreed within 0.05 eV on a centre and 1 point on a share nine times in ten, but another choice of orbitals often changes a share by 10 to 60% of itself, and typically moves a centre by 0.1 eV, or by 0.3 for an early metal's d and 0.7 for a metal's p."}, "notes": ["Our DFT code projects the states on free atoms' orbitals, made orthogonal by Löwdin's method, and our own script averages over energy, so counts and shares are approximate.", "A shell's centre is the mean energy of the middle 80% of its filled states, over all its element's atoms, and its marks are the means around their 10% and 90% points. Its count includes its share of the bonds, so a formally empty shell has one too.", "Energies are from the Fermi level, and states are counted down to −12 eV, or −17 for La 5d. A shell may have gaps between its marks, so its centre is a mean and needn't be a level. Weight in a distant band can pull a mark far out, and the centre too.", "Densities of states are of both spins, and are converged to about 5%, except beside narrow peaks and in dips. Those at the Fermi level are averaged over about 0.1 eV, so beside a steep edge they take in its tail.", "The rest of the states lies in shells that aren't named, such as most elements' outer s, or in no orbital, as between the atoms. Most metals' empty p shells aren't projected on, so their neighbours' counts and shares take in part of that weight.", "The d shell of La is wide enough to take in part of the neighbours' states, so its weight in the filled states and at the Fermi level can be too high.", "The f shell of La is empty in the free atom, so its count is mixed in from other states, and its weight in the filled states and at the Fermi level depends much on the projection.", "The remaining notes are on the crystal's structure and ground state.", "r²SCAN puts the magnetic metals Cr, Fe and Co too low in energy beside many of their compounds, so one that has been made can seem unstable, most of all where that element is among its competing phases."], "caution": "The crystal's structure or ground state is in some doubt; see the notes after the results.", "values": {"filled_shells": {"La 5d": {"electrons_per_atom": 2.3, "centre_eV": -1.21, "lower_mark_eV": -3.0, "upper_mark_eV": -0.2}, "La 4f": {"electrons_per_atom": 0.1, "centre_eV": -1.07, "lower_mark_eV": -3.0, "upper_mark_eV": -0.1}, "Co 3d": {"electrons_per_atom": 7.9, "centre_eV": -1.73, "lower_mark_eV": -2.2, "upper_mark_eV": -1.2}, "Cu 3d": {"electrons_per_atom": 9.6, "centre_eV": -3.32, "lower_mark_eV": -3.5, "upper_mark_eV": -3.2}}, "states_at_the_fermi_level_per_eV_per_atom": 0.98, "mean_states_per_eV_per_atom_in_ranges_from_the_fermi_level": {"−1.5 to 0 eV": 1.09, "−0.3 to 0 eV": 1.02, "0 to 0.3 eV": 0.99, "0 to 1.5 eV": 1.47}, "shares_at_the_fermi_level_percent": {"La 5d": 74, "La 4f": 8, "Co 3d": 3, "Cu 3d": 2, "the rest": 14}, "states_at_the_fermi_level_per_eV_per_atom_of_its_element": {"La 5d": 1.0, "La 4f": 0.1, "Co 3d": 0.33, "Cu 3d": 0.085}}, "structure": {"cell": {"a": 19.156, "b": 3.936, "c": 9.131, "beta": 92.5}, "sites": [["La", "4i", 0.0932, 0, 0.5062], ["La", "4i", 0.1553, 0, 0.9905], ["La", "4i", 0.2681, 0, 0.6678], ["La", "4i", 0.4976, 0, 0.8038], ["Co", "2a", 0, 0, 0], ["Cu", "4i", 0.3392, 0, 0.2717]], "relaxed_in": "r²SCAN", "starting_structure": "a calculated one from the Alexandria database"}, "ground_state": {"method": "r²SCAN", "program": "our DFT code", "energy_above_hull_meV_per_atom": 53, "magnetic_order": "ferromagnetic", "kind_of_order_is_decided_in_this_method": false}, "notes_on_the_results": {"notes": ["Within 1.5 eV of the Fermi level the density of states, per eV and atom and averaged over about 0.1 eV, is highest (1.84) at the upper end of that range. Within 1.5 eV of the Fermi level it is lowest (0.98) at the Fermi level.", "The remaining notes are on the crystal's structure and ground state.", "The magnetic order is undecided, since a rougher run with opposed spins, which are slight within the atomic spheres, ended near or below parallel spins and wasn't followed up. DFT often gives a metal weak moments that the real one lacks, so this one's may not be real."]}, "run_times": {"this_property": ["Our DFT code, r²SCAN single point with density of states, 2 runs (11 atoms, 2,312-point k-mesh for the density of states, spin-polarised): 17 min (324 k-points) and 21 min (1,176 k-points) on 16 vCPUs (Intel Xeon)."]}}